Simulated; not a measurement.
{"formula": "TlMnNpSe3", "space_group": "P2_1/m", "property": "effective masses", "method": {"name": "r²SCAN+rVV10 without spin–orbit coupling or phonons, as the bare bands' conductivity masses, averaged over each edge's carriers at 300 K", "program": "The DFT code and BoltzTraP2 26.3.1", "known_error": "We have no test on magnets or on bands as narrow as its electrons', whose masses depend strongly on the functional, and whose real carriers often hop as small polarons."}, "notes": ["A carrier's mass is the harmonic mean over directions.", "The distance to the next band is the least at one k-point, among the states within 0.1 eV of the edge.", "The moments are held in their order, which a real crystal may have lost at 300 K. Another order, even of nearly the same energy, can halve or double a heavy mass.", "Values are capped at 50 mₑ. A heavier mass is only rough, and the interpolation's noise can make it far too light.", "In reality an actinide's 5f bands are much changed by spin–orbit coupling and by correlation, which are left out, so the figures for any edge that is made of them are only a rough guide.", "The remaining notes are on the crystal's structure and ground state.", "A partly filled 5f shell has several states in r²SCAN, and a calculation can end in one that is up to 0.1 eV per atom above the lowest, with another gap and another ranking of the magnetic orders.", "The ground state's moments on neptunium are the spins alone, without the orbital moments that spin–orbit coupling brings. The real moments on neptunium, and their order, may be quite different, or they may vanish.", "r²SCAN puts the filled 5f levels of neptunium too high and the empty ones too low, so the real gap may be much wider than r²SCAN's.", "With spin–orbit coupling a gap in r²SCAN+rVV10 is usually too narrow, so it needn't be nearer the real one than the gap without.", "r²SCAN+rVV10 can choose the wrong magnetic order, or give one to a crystal that really has none."], "caution": "Some of these results are doubtful; see the notes after them.", "values": {"electron_mass_mₑ": 3.4, "electron_masses_by_direction_mₑ": {"along b": 2.2, "along c": 2.4, "normal to the bc plane": "over 50"}, "electron_density_of_states_mass_mₑ": 4.5, "effective_density_of_conduction_states_at_300_K_per_cm3": 2.4e+20, "distance_to_the_next_conduction_band_of_its_spin_eV": 0.0, "hole_mass_mₑ": 2.6, "hole_masses_by_direction_mₑ": {"along b": 0.95, "at 4° from [10−1]": 17, "at 8° from [101]": 29}, "hole_density_of_states_mass_mₑ": 2.9, "effective_density_of_valence_states_at_300_K_per_cm3": 1.2e+20, "distance_to_the_next_valence_band_of_its_spin_eV": 0.06}, "structure": {"cell": {"a": 9.022, "b": 4.22, "c": 9.531, "beta": 104.17}, "sites": [["Tl", "2e", 0.1948, 0.25, 0.2197], ["Mn", "2e", 0.0778, 0.25, 0.6008], ["Np", "2e", 0.6689, 0.25, 0.1477], ["Se", "2e", 0.1101, 0.25, 0.868], ["Se", "2e", 0.5502, 0.25, 0.8358], ["Se", "2e", 0.7998, 0.25, 0.4715]], "relaxed_in": "r²SCAN+rVV10", "starting_structure": "a calculated one from the Alexandria database"}, "ground_state": {"method": "r²SCAN+rVV10", "program": "dft", "energy_above_hull_meV_per_atom": 33, "magnetic_order": "antiferromagnetic"}, "notes_on_the_results": {"notes": ["Electrons: 2.16 mₑ along b, 2.42 along c and 210 normal to the bc plane, with a harmonic mean of 3.41. Their density-of-states mass, with all bands and valleys, is 4.52 mₑ. Two bands of one spin meet at the edge, to within 5 meV.", "The gap of these bands, 0.82 eV, is well under HSE06's, 1.51, so their edges may be other states than the real ones, or have other shapes.", "The magnetic cell is twice as large as the crystal's primitive cell. That folds the bands, so the next band can be the same one, brought from another wavevector.", "The remaining notes are on the crystal's structure and ground state.", "The ground state's band edges weren't searched for again with spin–orbit coupling, so its gap with that may be too wide."]}, "run_times": {"this_property": ["r²SCAN+rVV10 single point with band energies, 6 runs (24 atoms, 60 k-points, spin-polarised): from 2.3 min (bands at 27 k-points) to 11 min (bands at 320 k-points) on 16 vCPUs (Intel Xeon), summing to 42 min.", "BoltzTraP2, band interpolation and Boltzmann transport (24 atoms, 18 bands, 413 irreducible k-points): 5 s on 4 vCPUs (Intel Xeon).", "Together these used 11 vCPU-hours."]}}